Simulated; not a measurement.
{"material": "amorphous SiO₂/largely crystalline HfO₂ with an oxide layer of 50% Ga and 50% Lu", "family": "dipole layers between amorphous silica and largely crystalline hafnia", "design": {"dopant": "Ga", "codopant": "Lu", "share": 50}, "added_cations_1e14_per_cm2": {"Ga": 3.63, "Lu": 3.63}, "method": "Learned potentials made this structure. NEP89 quenched the two films, and PET-MAD relaxed them, and then, with every mass set to 25 u, melted the middle of the stack at 5000 K, held it at 3200 K for 4.5 ps, cooled it to 1400 K in 9 ps and then to 100 K, and relaxed it. r²SCAN at 500 eV (PAW, Γ point, dipole correction) then relaxed it for up to 12 steps, towards 0.12 eV/Å. Atoms tagged 0 stayed where the potentials put them, and those tagged 2 moved as one body. The undoped stacks' and crystalline oxides' values were calculated beforehand in the DFT code, with the same PAW files. A threshold shift is the vacuum step of a blank, which is the same stack with a layer of HfO₂, less this stack's.", "check_against_measurements": "This method missed its check: for six elements, differences between mean shifts were 0.32 V off, where 0.25 was allowed and predicting no change gives 0.44. That supports a large change's direction, and not its size. The other quantities are unchecked. No measured shift was compared for Ga. No measured shift was compared for Lu.", "limits": "There is no silicon channel, gate metal or fixed charge, and the layer was put at the interface by hand. The potentials have no explicit long-range electrostatics. PET-MAD's energies favour large dipoles more than r²SCAN's do, so it probably exaggerates differences between layers. The slab's free faces can set its gap. The melt's height is fixed by an assumed volume for each oxide, which the added thickness mostly repeats.", "note": "This is one small glass. Its step scatters from glass to glass by 0.6 to 1.2 V, depending on the layer, so only the mean of many is a prediction. A state's shares are as the DFT code divides it among the atoms, and another division would give other shares.", "zero_of_the_shifts": "The blank only adds HfO₂ to HfO₂, which should shift nothing, yet its vacuum step lies 0.26 ± 0.05 V from that of the stack with no layer, for an unknown cause. So the zero of these shifts is unsure by about that much, and those from the blank were mostly more negative than the measured ones.", "threshold_shift_of_all_cells_V": {"mean": 0.022, "standard_error": 0.071, "cells": 127, "mean_from_the_stack_with_no_layer": 0.288}, "r2SCAN": {"vacuum_step_hafnia_less_silica_eV": -0.93, "slab_gap_eV": 4.234, "highest_filled_state_shares": {"O": 0.94, "Si": 0.0, "Hf": 0.05, "Ga": 0.0, "Lu": 0.01}, "lowest_empty_state_shares": {"O": 0.59, "Si": 0.09, "Hf": 0.05, "Ga": 0.24, "Lu": 0.02}, "threshold_shift_V": -0.215, "largest_force_left_eV_per_angstrom": 0.113, "dopants": {"Ga": {"effective_coordination_number": 4.07, "oxygen_bond_angstrom": 1.866, "share_of_its_oxygens_on_Si": 0.5, "share_of_its_oxygens_on_Hf": 0.5}, "Lu": {"effective_coordination_number": 5.36, "oxygen_bond_angstrom": 2.185, "share_of_its_oxygens_on_Si": 0.21, "share_of_its_oxygens_on_Hf": 0.89}}, "Si_O_Si_bridges": 42, "oxygens_on_one_Si": 12, "O_O_bonds": 0}, "structure_from_the_learned_potentials": {"cell_angstrom": [10.5, 10.5, 29.0], "elements": "O O O O O O O O O Si O O Si Si O Si Si Si O O O O O O O Si O O O O O Si O O O O O O O O O O Si Si Si O Si O O O Si O O O Si Si O O Si Si Si O Si O Si Si O O Si O Si Si O Hf O O Hf Hf Hf O O Hf Hf O O O O Hf O O O O Hf Hf Hf Hf Hf O O O O Hf Hf O O O Hf O Hf O O O Hf Hf O O Hf O O Hf O Hf O O O Hf Hf O O O O O O Hf O O O O O O O O O O O O O O O O O Ga O Ga Lu O Lu O Lu Ga Ga Lu O O", "tags": "01101110110101000101001000100111001000011100110111111101000100000100111121112212122111121122111111222112222212221121222222121221111122122212111111111111111111111111", "positions_angstrom": [[2.528, 2.356, 7.959], [2.277, 8.499, 10.984], [8.773, 10.044, 10.952], [9.384, 2.866, 5.686], [2.333, 1.865, 12.361], [0.55, 3.773, 11.811], [2.482, 6.476, 14.947], [5.701, 1.542, 8.345], [4.59, 1.706, 10.878], [1.406, 7.511, 10.065], [9.777, 0.232, 5.956], [1.382, 6.022, 10.696], [1.121, 2.605, 8.733], [9.024, 0.222, 12.426], [4.651, 5.591, 5.417], [5.046, 5.304, 8.571], [5.757, 1.38, 6.732], [9.098, 8.939, 9.811], [10.267, 6.33, 7.772], [9.13, 9.64, 13.571], [6.161, 8.542, 8.074], [0.676, 4.146, 8.577], [3.818, 7.605, 12.906], [8.3, 8.687, 6.405], [2.06, 7.514, 8.557], [2.782, 2.344, 6.341], [3.767, 10.075, 12.249], [6.246, 7.569, 5.631], [6.214, 5.723, 7.539], [7.891, 7.822, 9.753], [10.415, 8.085, 10.162], [0.075, 5.248, 11.318], [2.756, 3.814, 5.653], [6.211, 10.37, 6.257], [6.967, 2.701, 10.869], [10.495, 1.789, 7.892], [9.468, 9.701, 8.411], [2.093, 6.323, 6.248], [4.251, 1.66, 6.119], [5.706, 8.87, 10.658], [1.153, 1.901, 10.145], [5.265, 8.187, 17.962], [6.706, 8.83, 6.577], [8.045, 3.649, 6.273], [2.714, 8.801, 12.476], [4.424, 1.585, 13.707], [3.29, 5.213, 6.235], [8.711, 5.485, 17.97], [10.33, 1.205, 12.314], [5.275, 6.554, 9.623], [3.814, 1.264, 12.257], [5.296, 3.936, 9.412], [7.813, 1.269, 12.821], [10.034, 6.077, 12.574], [1.117, 7.121, 7.286], [7.378, 2.812, 12.485], [1.428, 1.684, 5.692], [7.371, 4.934, 5.445], [9.78, 4.975, 8.538], [0.909, 2.209, 11.698], [6.162, 5.963, 5.934], [6.855, 2.518, 6.296], [9.676, 9.382, 6.84], [8.59, 4.231, 7.713], [10.389, 1.69, 6.26], [6.267, 7.875, 9.526], [3.717, 4.89, 7.766], [0.492, 8.458, 6.595], [3.806, 6.258, 13.981], [9.44, 5.154, 10.118], [5.666, 2.42, 9.826], [1.13, 5.942, 15.789], [3.566, 9.064, 23.583], [1.702, 1.574, 19.488], [10.45, 2.69, 19.61], [3.67, 0.514, 19.844], [1.818, 2.664, 23.153], [1.818, 7.912, 23.151], [3.68, 4.186, 17.758], [7.069, 6.623, 23.519], [5.428, 0.17, 17.842], [3.567, 5.248, 22.052], [5.318, 7.912, 23.151], [7.114, 7.934, 19.683], [8.754, 2.817, 17.518], [5.407, 5.625, 17.759], [6.978, 5.492, 19.957], [0.071, 10.499, 22.052], [3.49, 8.09, 19.75], [0.105, 4.768, 15.299], [0.065, 3.814, 23.576], [5.316, 9.379, 21.763], [0.013, 9.513, 18.24], [3.652, 9.558, 18.291], [5.286, 6.829, 19.465], [1.773, 8.863, 15.665], [5.574, 10.25, 15.587], [6.964, 4.466, 16.043], [0.068, 6.625, 23.519], [3.569, 1.374, 23.525], [1.818, 4.128, 21.761], [7.095, 9.357, 18.286], [6.568, 6.391, 16.093], [8.82, 9.383, 21.759], [1.82, 1.401, 21.571], [8.821, 6.654, 21.565], [8.818, 2.662, 23.146], [0.068, 9.066, 23.577], [8.768, 1.587, 19.403], [7.065, 3.812, 23.572], [5.314, 1.4, 21.565], [7.069, 1.373, 23.516], [8.863, 6.81, 19.42], [1.844, 6.861, 19.363], [5.318, 6.651, 21.568], [8.767, 0.126, 18.011], [5.316, 2.662, 23.146], [8.817, 4.131, 21.758], [8.823, 1.403, 21.563], [0.067, 5.248, 22.051], [1.82, 6.65, 21.568], [7.068, 10.496, 22.05], [0.047, 0.223, 19.922], [3.568, 3.815, 23.579], [3.83, 4.837, 13.289], [7.067, 5.248, 22.051], [3.568, 10.497, 22.056], [0.183, 5.503, 19.822], [3.491, 5.493, 19.647], [3.608, 9.693, 16.072], [3.982, 3.741, 15.894], [0.32, 7.332, 15.646], [1.82, 9.376, 21.759], [8.819, 7.915, 23.147], [6.996, 0.139, 19.93], [3.567, 6.623, 23.523], [0.068, 1.373, 23.523], [5.315, 4.129, 21.756], [1.962, 8.21, 17.672], [7.068, 9.064, 23.576], [7.124, 2.598, 19.748], [2.068, 3.1, 18.26], [6.276, 3.378, 13.504], [8.882, 8.168, 17.786], [6.039, 9.397, 13.867], [4.905, 2.958, 18.607], [1.721, 9.07, 13.657], [6.631, 1.324, 15.666], [5.107, 6.589, 14.871], [0.147, 8.004, 19.603], [8.188, 6.572, 14.856], [4.582, 3.385, 14.223], [1.647, 5.566, 17.319], [5.516, 1.463, 19.573], [6.988, 4.096, 18.304], [0.169, 9.828, 16.154], [8.985, 8.586, 15.328], [1.818, 0.174, 18.092], [10.469, 4.152, 18.09], [5.407, 8.93, 12.356], [9.261, 5.306, 13.999], [7.976, 2.77, 15.431], [8.646, 3.635, 13.297], [6.959, 8.835, 16.192]]}, "structure_after_r2SCAN": {"cell_angstrom": [10.5, 10.5, 29.0], "elements": "O O O O O O O O O Si O O Si Si O Si Si Si O O O O O O O Si O O O O O Si O O O O O O O O O O Si Si Si O Si O O O Si O O O Si Si O O Si Si Si O Si O Si Si O O Si O Si Si O Hf O O Hf Hf Hf O O Hf Hf O O O O Hf O O O O Hf Hf Hf Hf Hf O O O O Hf Hf O O O Hf O Hf O O O Hf Hf O O Hf O O Hf O Hf O O O Hf Hf O O O O O O Hf O O O O O O O O O O O O O O O O O Ga O Ga Lu O Lu O Lu Ga Ga Lu O O", "tags": "01101110110101000101001000100111001000011100110111111101000100000100111121112212122111121122111111222112222212221121222222121221111122122212111111111111111111111111", "positions_angstrom": [[2.528, 2.356, 7.959], [2.304, 8.612, 10.83], [8.803, 10.158, 10.89], [9.384, 2.866, 5.686], [2.426, 1.963, 12.357], [0.625, 3.84, 11.796], [2.489, 6.504, 14.739], [5.701, 1.542, 8.345], [4.678, 1.734, 10.881], [1.397, 7.557, 10.042], [9.777, 0.232, 5.956], [1.422, 6.077, 10.682], [1.121, 2.605, 8.733], [9.066, 0.336, 12.357], [4.651, 5.591, 5.417], [5.046, 5.304, 8.571], [5.757, 1.38, 6.732], [9.094, 8.975, 9.822], [10.267, 6.33, 7.772], [9.158, 9.743, 13.475], [6.161, 8.542, 8.074], [0.676, 4.146, 8.577], [3.814, 7.658, 12.747], [8.3, 8.687, 6.405], [2.06, 7.514, 8.557], [2.782, 2.344, 6.341], [3.76, 10.128, 12.187], [6.246, 7.569, 5.631], [6.214, 5.723, 7.539], [7.878, 7.869, 9.795], [10.4, 8.104, 10.174], [0.118, 5.301, 11.3], [2.756, 3.814, 5.653], [6.211, 10.37, 6.257], [7.104, 2.671, 10.67], [10.495, 1.789, 7.892], [9.468, 9.701, 8.411], [2.093, 6.323, 6.248], [4.251, 1.66, 6.119], [5.634, 8.909, 10.578], [1.194, 1.922, 10.151], [5.378, 8.024, 17.596], [6.706, 8.83, 6.577], [8.045, 3.649, 6.273], [2.708, 8.866, 12.33], [4.503, 1.56, 13.701], [3.29, 5.213, 6.235], [8.799, 5.387, 17.705], [10.398, 1.29, 12.31], [5.289, 6.548, 9.624], [3.881, 1.29, 12.237], [5.303, 3.937, 9.4], [7.883, 1.41, 12.776], [10.092, 6.165, 12.532], [1.117, 7.121, 7.286], [7.412, 2.908, 12.285], [1.428, 1.684, 5.692], [7.371, 4.934, 5.445], [9.78, 4.975, 8.538], [0.991, 2.282, 11.7], [6.162, 5.963, 5.934], [6.855, 2.518, 6.296], [9.676, 9.382, 6.84], [8.59, 4.231, 7.713], [10.389, 1.69, 6.26], [6.259, 7.884, 9.523], [3.717, 4.89, 7.766], [0.492, 8.458, 6.595], [3.804, 6.27, 13.771], [9.461, 5.173, 10.118], [5.71, 2.425, 9.783], [1.153, 5.921, 15.587], [3.642, 8.957, 23.283], [1.777, 1.466, 19.198], [10.522, 2.582, 19.32], [3.736, 0.404, 19.554], [1.893, 2.556, 22.852], [1.894, 7.805, 22.85], [3.722, 4.116, 17.543], [7.145, 6.516, 23.219], [5.472, 0.08, 17.59], [3.642, 5.141, 21.752], [5.393, 7.804, 22.851], [7.164, 7.837, 19.396], [8.848, 2.737, 17.227], [5.458, 5.503, 17.488], [7.051, 5.384, 19.653], [0.147, 10.391, 21.752], [3.601, 7.98, 19.439], [0.118, 4.743, 15.124], [0.141, 3.706, 23.276], [5.392, 9.271, 21.463], [0.082, 9.416, 17.984], [3.726, 9.447, 17.997], [5.369, 6.728, 19.179], [1.834, 8.819, 15.446], [5.591, 10.416, 15.344], [7.072, 4.502, 15.728], [0.144, 6.517, 23.219], [3.645, 1.266, 23.225], [1.894, 4.02, 21.461], [7.163, 9.277, 18.004], [6.539, 6.426, 15.896], [8.896, 9.275, 21.459], [1.896, 1.294, 21.271], [8.897, 6.546, 21.265], [8.893, 2.554, 22.845], [0.144, 8.958, 23.276], [8.843, 1.502, 19.111], [7.14, 3.705, 23.272], [5.39, 1.292, 21.265], [7.144, 1.265, 23.216], [8.923, 6.708, 19.136], [1.908, 6.757, 19.084], [5.393, 6.543, 21.267], [8.843, 0.036, 17.729], [5.392, 2.555, 22.846], [8.893, 4.023, 21.458], [8.899, 1.295, 21.263], [0.143, 5.14, 21.75], [1.896, 6.542, 21.267], [7.144, 10.389, 21.75], [0.128, 0.124, 19.632], [3.643, 3.708, 23.278], [3.792, 4.864, 13.06], [7.142, 5.14, 21.75], [3.643, 10.39, 21.756], [0.261, 5.399, 19.542], [3.56, 5.382, 19.38], [3.676, 9.643, 15.801], [3.986, 3.811, 15.651], [0.332, 7.297, 15.475], [1.896, 9.269, 21.459], [8.895, 7.807, 22.847], [7.067, 0.046, 19.639], [3.643, 6.515, 23.222], [0.144, 1.266, 23.222], [5.391, 4.021, 21.456], [2.039, 8.118, 17.414], [7.144, 8.956, 23.276], [7.188, 2.5, 19.424], [2.126, 2.994, 17.974], [6.175, 3.487, 13.087], [8.919, 8.086, 17.519], [6.143, 9.58, 13.641], [4.946, 2.851, 18.319], [1.653, 9.068, 13.459], [6.6, 1.522, 15.561], [5.129, 6.605, 14.619], [0.217, 7.897, 19.321], [8.158, 6.653, 14.667], [4.618, 3.446, 14.019], [1.714, 5.515, 17.092], [5.584, 1.366, 19.277], [7.054, 4.005, 17.983], [0.245, 9.793, 15.931], [9.016, 8.595, 15.158], [1.901, 0.061, 17.813], [10.552, 4.053, 17.801], [5.38, 8.91, 12.281], [9.232, 5.379, 13.895], [8.105, 2.758, 15.187], [8.617, 3.779, 13.087], [7.009, 8.976, 15.923]]}, "run_times": ["melt and quench of 2 cells with the learned potential PET-MAD, 64 runs (164 atoms): 2,019 to 6,539 s each on 4 vCPUs (AMD EPYC, Intel Xeon).", "r²SCAN relaxation, 128 runs (164 atoms): 152 to 1,283 s each on 16 vCPUs (AMD EPYC, Intel Xeon).", "HSE06 single point, 3 runs (164 atoms): 629 to 732 s each on 16 vCPUs (AMD EPYC)."]}